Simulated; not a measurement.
{"formula": "Na2MgS2", "space_group": "Ibam", "property": "refractive index and optical absorption", "method": {"name": "r²SCAN by independent particles, moved to HSE06's gap, without excitons, local fields, phonons or spin–orbit coupling", "program": "dft", "known_error": "In our tests on 54 crystals with direct gaps over 1.2 eV, it missed the refractive index measured below the gap by 3% on average, while Abbe numbers were about a quarter too high, and absorption near the edge was often only half the measured."}, "notes": ["The onsets share the error of HSE06's gap. In our tests on 150 semiconductors to which it gave 1 to 4 eV, HSE06 missed the measured gap by 0.3 eV on average, and was up to about 1 eV too narrow in ionic ones.", "The remaining notes are on the crystal's structure and ground state.", "The gap in r²SCAN is typically 20 to 30% too narrow, by our tests."], "values": {"refractive_index_at_long_wavelengths": 1.91, "electronic_permittivity": 3.64, "refractive_index_at_589_nm": 1.97, "refractive_index_at_589_nm_by_polarisation": {"along a": 1.98, "along b": 1.93, "along c": 2.0}, "birefringence_at_long_wavelengths": 0.055, "birefringence_at_589_nm": 0.065, "abbe_number": 20, "onset_of_direct_absorption_at_1_per_μm_eV": 3.89, "onset_above_band_gap_eV": 0.08, "onset_of_direct_absorption_at_10_per_μm_eV": 4.75, "direct_absorption_at_589_nm_per_μm": 0, "efficiency_of_an_ideal_solar_cell_0.5_μm_thick_by_direct_absorption_percent": 0.1}, "structure": {"cell": {"a": 6.729, "b": 10.85, "c": 6.135}, "sites": [["Na", "8j", 0.131, 0.3558, 0], ["Mg", "4a", 0, 0, 0.25], ["S", "8j", 0.2208, 0.1089, 0]], "relaxed_in": "r²SCAN", "starting_structure": "a calculated one, made by putting other elements into a structure from the Materials Project or the Crystallography Open Database and relaxing it with the learned potential PET-OMat"}, "ground_state": {"method": "r²SCAN", "program": "dft", "energy_above_hull_meV_per_atom": 27, "magnetic_order": "none"}, "notes_on_the_results": {"notes": ["Every transition is moved up by 0.35 eV, which makes the least direct gap 3.81 eV, as in HSE06. That is also its band gap.", "The transition across r²SCAN's least direct gap, at Γ, is allowed: its Kane energy 2|p|²/m is 3.07 eV, as a mean over polarisations (0.00 along a, 0.00 along b and 9.2 along c).", "Some polarisation reaches 1 per μm at 3.82 eV, and at 4.09 eV all of them do, a spread of 0.27 eV. By axis, it is first reached at 4.09 eV along a, 4.04 eV along b and 3.82 eV along c.", "Up to 11 eV, the mean ε₂, smoothed by 0.1 eV, has a peak of 6.2 at 6.3 eV."]}, "run_times": {"this_property": ["HSE06 single point with band energies (10 atoms, 3×3×3 k-mesh, bands at 7 k-points): 13 s on 16 vCPUs (Intel Xeon).", "r²SCAN single point with independent-particle optics (10 atoms, 72 k-points, 36-point k-mesh for the optics, 83 bands, k·p interpolation between the k-points): 53 s on 4 vCPUs (Intel Xeon).", "r²SCAN single point with independent-particle optics (10 atoms, 72 k-points, 1 k-point for the optics, 20 empty bands): 13 s on 4 vCPUs (Intel Xeon).", "Together these used 7.9 vCPU-minutes."]}}